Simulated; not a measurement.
{"formula": "KSrCu2Cl6", "space_group": "P-1", "property": "magnetic ground state among collinear orders", "method": {"name": "r²SCAN+U+rVV10 (U = 3 eV on Cu)", "program": "dft", "known_error": "It can choose the wrong order, or give one to a crystal that really has none, and on three antiferromagnets of divalent Cu in our tests, r²SCAN with a U made the strongest coupling 1.3 to 1.9 times the measured one. Its competing phases and elements may have used any of our builds. Put on one zero, their energies agreed within 0.13 meV per atom in nine of ten, but about one magnetic run in fifty ended in another state."}, "notes": ["The moments are spins alone, and a site's is that within a sphere whose radius is about 0.4 of its atom's shortest bond.", "A label such as Cl1 counts that element's sites, in the structure's order.", "With a U, an order of the d orbitals can distort a crystal far more than it really does."], "caution": "Some of these results are doubtful; see the notes after them.", "values": {"magnetic_order": "ferromagnetic", "kind_of_order_is_decided_in_this_method": false, "net_moment_μB_per_formula_unit": 1.0, "magnetisation_T": 0.04, "site_moments_μB": {"Cu": 0.33, "Cl1": 0.05, "Cl3": 0.04, "Cl2": 0.03}, "spin_polarisation_at_fermi_level_percent": -100, "whole_band_gap_of_the_insulating_spin_eV": 4.79, "list_of_orders": [{"order": "parallel spins", "energy_meV_per_magnetic_atom": 0}, {"order": "spins opposed in none of the Cu–Cu pairs at 4.75 Å, none at 5.23 Å, none at 5.30 Å and all at 5.44 Å", "energy_meV_per_magnetic_atom": 1.4}, {"order": "spins opposed in none of the Cu–Cu pairs at 4.75 Å, all at 5.23 Å, all at 5.30 Å and none at 5.44 Å", "energy_meV_per_magnetic_atom": 2.6}, {"order": "spins opposed in none of the Cu–Cu pairs at 4.75 Å, all at 5.23 Å, all at 5.30 Å and all at 5.44 Å", "energy_meV_per_magnetic_atom": 3.5}, {"order": "spins opposed in all of the Cu–Cu pairs at 4.75 Å, all at 5.23 Å, all at 5.30 Å and none at 5.44 Å", "energy_meV_per_magnetic_atom": 7.2}]}, "structure": {"cell": {"a": 6.717, "b": 7.111, "c": 7.763, "alpha": 91.9, "beta": 114.71, "gamma": 116.67}, "sites": [["K", "1a", 0, 0, 0], ["Sr", "1g", 0, 0.5, 0.5], ["Cu", "2i", 0.4985, 0.7648, 0.2743], ["Cl", "2i", 0.1885, 0.2573, 0.7399], ["Cl", "2i", 0.2043, 0.4457, 0.2558], ["Cl", "2i", 0.4635, 0.9136, 0.7307]], "relaxed_in": "r²SCAN+U+rVV10 (U = 3 eV on Cu)", "starting_structure": "a calculated one from the Alexandria database"}, "ground_state": {"method": "r²SCAN+U+rVV10", "program": "dft", "energy_above_hull_meV_per_atom": 117}, "notes_on_the_results": {"notes": ["By their coarse meshes of k-points, the list's energies can be several meV off.", "The polarisation is averaged over about 0.1 eV, and is negative since it favours the minority spin.", "The crystal's relaxation began in space group R-3 with 10 atoms in the primitive cell, and didn't keep that symmetry.", "The magnetic order is undecided, since the lowest states are too close to rank with confidence. One of them has opposed spins and no net moment, and the values are for another.", "This is the lowest state found from 22 collinear starts. The list's distances and energies, per Cu, are from rougher runs with fewer k-points, on the structure relaxed from parallel spins. With the full k-points, and relaxed only where that promised a gain, the best other state lies 1.4 meV per Cu higher. The list leaves out further states, from +4.2 up.", "The electrons with a U may settle in several states, and this is the lowest that a search found in this cell. The orbitals with a U have less symmetry than the starting structure, and the atoms were free to follow. A run that starts from free atoms' orbitals, with high parallel spins, ends instead in another metallic state. That lies 20 meV per atom above the lowest state that a search of the orbitals finds, with both on a starting guess that a learned potential had relaxed and DFT hadn't.", "It is a half-metal, with its gap in the majority spin.", "The crystal comes out as a metal with its U, which suits insulators: a U favours moments, and an order of charges or orbitals that would open a gap can be missed."]}}